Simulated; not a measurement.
{"formula": "La6AgIn5", "space_group": "Cmmm", "property": "plasma frequency and Fermi velocity", "method": {"name": "r²SCAN", "program": "The DFT code and BoltzTraP2 26.3.1", "known_error": "In our tests on 28 metals, its plasma frequencies missed the measured ones by 13% in the median and were mostly too high, most of all in the magnets Fe and FeSn, at 1.7 and 2.6 times the measured."}, "notes": ["BoltzTraP2 interpolated the bands from 4632 irreducible k-points. The sums over the Fermi surface are at 300 K, without spin–orbit coupling. The plasma frequency is Drude's, unscreened. All electrons are taken to have one mean free path λ, which isn't calculated. Correlations that make electrons heavier are left out."], "values": {"plasma_frequency_eV": 2.21, "rms_fermi_velocity_1e5_m_per_s": 2.81, "resistivity_times_mean_free_path_1e-16_ohm_m2": 34.9, "lowest_plasma_frequency_eV": 2.16, "highest_plasma_frequency_eV": 2.29, "resistivity_times_mean_free_path_along_best_axis_1e-16_ohm_m2": 29.6, "resistivity_times_mean_free_path_along_worst_axis_1e-16_ohm_m2": 38.6}, "structure": {"cell": {"a": 5.574, "b": 16.731, "c": 7.902}, "sites": [["La", "4k", 0, 0, 0.2452], ["La", "8n", 0, 0.3359, 0.2468], ["Ag", "2b", 0.5, 0, 0], ["In", "2c", 0.5, 0, 0.5], ["In", "4i", 0, 0.1649, 0], ["In", "4j", 0, 0.1674, 0.5]], "relaxed_in": "r²SCAN", "starting_structure": "a calculated one from the Alexandria database"}, "ground_state": {"method": "r²SCAN", "program": "dft", "energy_above_hull_meV_per_atom": 28, "magnetic_order": "none"}, "notes_on_the_results": {"notes": ["The plasma frequency is 2.29 eV along b, 2.18 along c and 2.16 along a, with a root mean square of 2.21. On their own k-mesh, these sums have 0.72 states per eV and atom at the Fermi level.", "The resistivity times λ is 29.6 × 10⁻¹⁶ Ω m² along a, 38.3 along c and 38.6 along b, with a harmonic mean of 34.9."]}, "run_times": {"this_property": ["r²SCAN single point with band energies, 14 runs (12 atoms, 144 k-points): from 14 s (bands at 45 k-points) to 2.5 min (bands at 1,544 k-points) on 16 vCPUs, summing to 12 min.", "BoltzTraP2, band interpolation and Boltzmann transport, 5 runs (12 atoms): from 3 s (8 bands, 45 irreducible k-points) to 19 s (9 bands, 1,734 irreducible k-points) on 4 vCPUs (AMD EPYC), summing to 36 s.", "BoltzTraP2, band interpolation and Boltzmann transport (12 atoms, 9 bands, 4,632 irreducible k-points): 69 s on 32 vCPUs (AMD EPYC).", "Together these used 3.9 vCPU-hours."]}}